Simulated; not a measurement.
{"title": "SiH₂Cl₂(g) + H* → SiH₂Cl* + HCl(g), at a surface N atom on H-covered GaN(000-1)", "sort": "exchange with a surface group", "process": "epitaxy on GaN from the vapour, or its doping, pretreatment or contamination", "equation": "SiH₂Cl₂(g) + H* → SiH₂Cl* + HCl(g)", "surface": "H-covered GaN(000-1): the face that ends in N. Three top atoms in four bear H. The site is a surface N atom. In the equation, * marks a group on the surface.", "molecules": ["dichlorosilane"], "series": [{"series": "exchange with a surface group, as the reaction changes (crystal: GaN; face: (000-1); cover of the other sites: H; at a surface N atom, with one top atom in four uncovered)", "what_changes": "the reaction", "here": "SiH₂Cl₂(g) + H* → SiH₂Cl* + HCl(g)"}, {"series": "exchange with a surface group, as the crystal changes (reaction: SiH₂Cl₂(g) + H* → SiH₂Cl* + HCl(g); face: (000-1); cover of the other sites: H)", "what_changes": "the crystal", "here": "GaN, at a surface N atom, with one top atom in four uncovered"}, {"series": "exchange with a surface group, as the face changes (reaction: SiH₂Cl₂(g) + H* → SiH₂Cl* + HCl(g); crystal: GaN; cover of the other sites: H)", "what_changes": "the face", "here": "(000-1), at a surface N atom, with one top atom in four uncovered"}], "method": {"slab": "The slab has 8 atomic layers, and was built at the bulk's r²SCAN+rVV10 lattice constants. Its lowest two layers are held, as is the underside's ending of H on three dangling bonds in four and NH₃ on the fourth. The top's reconstruction and cover were chosen, and weren't tested against others. For this record DFT relaxed all but the 45 held atoms of the slab's 126 (Ga₄₈N₅₁H₂₇), in a periodic cell of 11.01 by 11.01 Å at 120° (1.05 nm²) that is 27.5 Å high.", "dft": "Plane-wave PAW DFT in our DFT code, with a cutoff of 510 eV (around which the plane waves fade out), a 2×2 mesh of k-points shifted from Γ by 0.5 and 0.5 of a step, Gaussian smearing of 0.02 eV and a dipole correction. Each gas is one molecule in a box, at the same cutoff. Structures were converged on r²SCAN+rVV10's own forces, to 0.03 eV/Å unless a doubt says otherwise, by our optimiser, in which a learned potential only chooses the next point. Each energy is then a single point with a search for lower electronic states, magnetic ones included. The values in HSE06-D3(BJ), rev-vdW-DF2, RPBE and ωB97M-V are such single points on r²SCAN+rVV10's structures, and not those methods' own minima or saddles. RPBE has no dispersion term, so can put a state that dispersion binds, as it does a large adsorbed molecule, far too high.", "search": "Paths were searched with the potential PET-MAD (PET-MAD-S 1.6, learned from r²SCAN without spin), with D3(BJ) added. From 2 choices of reacting atoms it relaxed 116 poses with the bonds half made, tried to climb from 19 of them to saddles, and drove the bonds from 10 other starts, and found 11 paths, repeats included. The choices were of these sorts: the molecule's Cl atom bonds to the surface group's H atom, and the rest of the molecule stays on the surface; the molecule's Si atom gives one of its own H atoms to the leaving group, and takes the surface's. 3 of the lowest paths were then tried in DFT. The record gives one that runs downhill from the gas if there is one, and otherwise the lowest, preferring those without side reactions. Each saddle has a negative curvature in DFT, and was followed down on both sides. A lower path, or another reaction altogether, may exist. Any barrier between the gas and the path's start wasn't searched for in DFT.", "zero_point_terms": "They are harmonic, from the vibrations of 10 atoms at and around the reacting bonds, with all the others held. Each is for r²SCAN+rVV10's own states, and needn't suit a method whose value is between others. ", "warnings": "The optimiser's points go through the program's interface for dynamics, which can warn of a trajectory's energy whenever the search jumps to an unrelated structure. A real change of electronic state at a given structure shows against its single point, and is then listed as a doubt."}, "known_errors": ["This sort of step hasn't been checked against measurements. Where 17 of our saddles' energies from the gas were set against experiments, mostly for small molecules on silicon and metals, r²SCAN+rVV10 was off by 0.38 eV on average (70% of their mean size), and too low in 16. On the same structures the error was 0.30 eV (55%) in rev-vdW-DF2, 0.28 eV (51%) in RPBE.", "In 94 random steps of this kind, a second search with two to four times the tries found a path more than 0.1 eV lower, or one with no barrier, in 6, where barriers averaged 1.0 eV. Six slower ones hadn't ended, and neither search can find a mechanism that wasn't among its routes.", "On our structures, mostly of non-metals, VASP's single points repeated 133 of r²SCAN+rVV10's barriers to 0.008 eV on average (1% of their mean size), and 159 reaction energies to 0.012 eV (1%). A finer k-mesh moved such values by under 0.01 eV on average (under 1%), and by 0.17 eV at most.", "Energies are electronic ones, extrapolated to no smearing, with no zero-point, thermal or entropy terms and no spin–orbit coupling. They hold for this slab and coverage, and the slab's size wasn't varied for this case."], "reacting_bonds": {"site_and_mechanism": "the molecule's Cl atom bonds to the surface group's H atom, and the rest of the molecule stays on the surface", "bonds_to_form": ["Cl128–H125"], "bonds_to_break": ["Si127–Cl128", "N5–H125"], "pairs_that_the_search_drew_together": ["Si127–N5"]}, "outcome": "One saddle was found on the path. After that the atoms had to be dragged into the product's bonding, and fell out of it when they were let go, so the path's end is no minimum. The path's end lies 1.56 eV above the saddle, so the whole step needs more than its barrier. The path's largest rise is from the path's start to the products apart.", "values": [{"quantity": "barrier, for a part of the step", "definition": "The energy of the saddle less that of the path's start.", "eV": {"r²SCAN+rVV10": 0.09, "HSE06-D3(BJ)": 0.11, "rev-vdW-DF2": 0.09, "RPBE": 0.1, "ωB97M-V": 0.06}, "agreement": "The slab's 4 methods with dispersion span 0.05 eV.", "zero_point_term_to_add_eV": {"r²SCAN+rVV10": -0.02}}, {"quantity": "saddle's energy from the gas, for a part of the step", "definition": "The energy of the saddle less that of the reactants apart. It's negative where the saddle lies below the gas's level.", "eV": {"r²SCAN+rVV10": -1.57, "HSE06-D3(BJ)": -1.87, "rev-vdW-DF2": -1.45, "RPBE": -0.41, "ωB97M-V": -1.68}, "agreement": "The slab's 4 methods with dispersion agree on the sign, and span 0.42 eV, or 27% of r²SCAN+rVV10's value. RPBE, without dispersion, has the same sign as r²SCAN+rVV10.", "zero_point_term_to_add_eV": {"r²SCAN+rVV10": 0.03}}, {"quantity": "largest rise", "definition": "Each method's own largest rise from one state to a later one, between the reactants and the products, among the states that it calculated. In r²SCAN+rVV10 it's from the path's start to the products apart.", "eV": {"r²SCAN+rVV10": 1.95, "HSE06-D3(BJ)": 2.09, "rev-vdW-DF2": 1.82, "RPBE": 1.32, "ωB97M-V": 1.94}, "agreement": "The slab's 4 methods with dispersion span 0.27 eV, or 14% of r²SCAN+rVV10's value.", "zero_point_term_to_add_eV": {"r²SCAN+rVV10": -0.18}}, {"quantity": "adsorption energy", "definition": "The energy of the path's start less that of the reactants apart. It's negative where the gas binds, before it reacts. Only places near the reacting sites were searched.", "eV": {"r²SCAN+rVV10": -1.67, "HSE06-D3(BJ)": -1.98, "rev-vdW-DF2": -1.53, "RPBE": -0.51, "ωB97M-V": -1.75}, "agreement": "The slab's 4 methods with dispersion agree on the sign, and span 0.45 eV, or 27% of r²SCAN+rVV10's value. RPBE, without dispersion, has the same sign as r²SCAN+rVV10.", "zero_point_term_to_add_eV": {"r²SCAN+rVV10": 0.05}}, {"quantity": "reaction energy", "definition": "The energy of the products apart less that of the reactants apart. It's negative where the step releases energy. The surface after was relaxed from this path's end, and may not be in its lowest form.", "eV": {"r²SCAN+rVV10": 0.28, "HSE06-D3(BJ)": 0.11, "rev-vdW-DF2": 0.29, "RPBE": 0.82, "ωB97M-V": 0.2}, "agreement": "The slab's 4 methods with dispersion agree on the sign, and span 0.18 eV, or 64% of r²SCAN+rVV10's value. RPBE, without dispersion, has the same sign as r²SCAN+rVV10.", "zero_point_term_to_add_eV": {"r²SCAN+rVV10": -0.13}}, {"quantity": "reaction energy to the lowest product found", "definition": "The same equation's energy, to the lowest product of a separate search over sites and conformers, which a learned potential proposed and DFT relaxed. No path to that product was calculated. This case's series take this value. In it N5 is bonded to Si127, Ga18, Ga15 and Ga19; H125 is bonded to Si127; Si127 is bonded to H125, H131, N5 and Cl129.", "eV": {"r²SCAN+rVV10": 0.16, "HSE06-D3(BJ)": -0.02, "rev-vdW-DF2": 0.18, "RPBE": 0.7, "ωB97M-V": 0.06}, "agreement": "The slab's 4 methods with dispersion lie on both sides of zero, and span 0.20 eV, or 125% of r²SCAN+rVV10's value. RPBE, without dispersion, has the same sign as r²SCAN+rVV10."}], "notes": ["Where two minima follow each other on the path, the saddle between them wasn't located. They can differ in conformation or in bonding.", "No rate is given, since the barrier or the vibrations that were calculated don't support one."], "states": {"about": "All of these are r²SCAN+rVV10's, unless a key names another method. An atom's number is its place in the cell, and a bonded neighbour is any atom within about 1.3 times the sum of the covalent radii, which at a saddle can be a mere contact. Energies count from the surface before the step, with any arriving gas far away. An imaginary wavenumber is from DFT's curvature along a direction that the optimiser's model gave, so its size is a lower limit. Stiff vibrations are the harmonic ones above 1300 cm⁻¹, of the atoms around the reacting bonds alone. A slab's gap and edges are those of the whole thin slab at its k-points, surface states and underside included, so they aren't the material's own. Those points omit Γ, so they can overstate even the slab's gap, and serve only to compare states. Where a molecule has no bound empty level, its LUMO is a state of its box. The dipole is the whole cell's, and is positive where its positive end is on top.", "in_order": [{"state": "the surface before the step", "is": "a minimum", "lengths_Å": {"N5–H125": 1.02}, "stiff_vibrations_per_cm": [3454], "bonded_neighbours_Å": {"N5": "H125 1.02, Ga18 1.94, Ga15 1.96, Ga19 1.96", "H125": "N5 1.02"}, "bader_charges_e": {"N5": -1.47, "H125": 0.35}, "gap_eV": {"r²SCAN+rVV10": 3.11, "HSE06-D3(BJ)": 3.84}, "band_edges_from_the_vacuum_eV": {"r²SCAN+rVV10": {"highest_filled": -4.45, "lowest_empty": -1.34}, "HSE06-D3(BJ)": {"highest_filled": -4.94, "lowest_empty": -1.1}}, "dipole_e_Å": 0.14}, {"state": "the arriving gas", "is": "a molecule of SiH₂Cl₂", "lengths_Å": {"Si127–Cl128": 2.04}, "stiff_vibrations_per_cm": [2268, 2280], "bonded_neighbours_Å": {"Si127": "H130 1.47, H131 1.47, Cl128 2.04, Cl129 2.04", "Cl128": "Si127 2.04"}, "bader_charges_e": {"Si127": 2.91, "Cl128": -0.78}, "homo_lumo_gap_eV": {"r²SCAN+rVV10": 7.38, "HSE06-D3(BJ)": 8.03}}, {"state": "the path's start", "is": "a minimum", "energy_eV": -1.67, "lengths_Å": {"Cl128–H125": 2.37, "Si127–Cl128": 2.3, "N5–H125": 1.02, "Si127–N5": 3.75}, "stiff_vibrations_per_cm": [2134, 2195, 3379], "bonded_neighbours_Å": {"N5": "H125 1.02, Ga18 1.93, Ga15 1.93, Ga19 1.96", "H125": "N5 1.02", "Si127": "H130 1.48, H131 1.48, N1 1.80, Cl129 2.29, Cl128 2.30", "Cl128": "Si127 2.30"}, "bader_charges_e": {"N5": -1.51, "H125": 0.4, "Si127": 2.9, "Cl128": -0.78, "sum over the atoms from the gas": -0.04}, "gap_eV": {"r²SCAN+rVV10": 3.16, "HSE06-D3(BJ)": 4.05}, "dipole_e_Å": -0.93, "other_bonds_since_the_reactants": "N1–Si127 formed"}, {"state": "the saddle", "is": "a saddle", "energy_eV": -1.57, "lengths_Å": {"Cl128–H125": 2.2, "Si127–Cl128": 2.94, "N5–H125": 1.03, "Si127–N5": 3.68}, "angles_deg": {"Si127–Cl128–H125": 76, "N5–H125–Cl128": 143}, "imaginary_wavenumber_per_cm": 48, "stiff_vibrations_per_cm": [2262, 2302, 3198], "bonded_neighbours_Å": {"N5": "H125 1.03, Ga18 1.91, Ga15 1.92, Ga19 1.95", "H125": "N5 1.03", "Si127": "H131 1.47, H130 1.47, N1 1.77, Cl129 2.14", "Cl128": "none"}, "bader_charges_e": {"N5": -1.53, "H125": 0.43, "Si127": 2.9, "Cl128": -0.77}, "gap_eV": {"r²SCAN+rVV10": 3.11, "HSE06-D3(BJ)": 4.0}, "dipole_e_Å": -1.0, "other_bonds_since_the_reactants": "N1–Si127 formed"}, {"state": "intermediate 1", "is": "a minimum", "energy_eV": -1.58, "lengths_Å": {"Cl128–H125": 2.22, "Si127–Cl128": 3.23, "N5–H125": 1.04, "Si127–N5": 3.64}, "other_bonds_since_the_reactants": "N1–Si127 formed"}, {"state": "the path's end", "is": "no minimum, but the point to which the atoms were dragged", "energy_eV": -0.01, "lengths_Å": {"Cl128–H125": 1.29, "Si127–Cl128": 4.12, "N5–H125": 2.92, "Si127–N5": 3.42}, "other_bonds_since_the_reactants": "N1–Si127 formed"}, {"state": "the surface after the step", "is": "a minimum", "lengths_Å": {"Si127–N5": 3.4}, "stiff_vibrations_per_cm": [2221, 2257], "bonded_neighbours_Å": {"N5": "Ga15 1.85, Ga18 1.87, Ga19 1.89", "Si127": "H131 1.47, H130 1.48, N1 1.72, Cl129 2.10"}, "bader_charges_e": {"N5": -1.63, "Si127": 2.94}, "gap_eV": {"r²SCAN+rVV10": 3.03, "HSE06-D3(BJ)": 3.85}, "band_edges_from_the_vacuum_eV": {"r²SCAN+rVV10": {"highest_filled": -4.85, "lowest_empty": -1.82}, "HSE06-D3(BJ)": {"highest_filled": -5.35, "lowest_empty": -1.5}}, "dipole_e_Å": -0.21, "other_bonds_since_the_reactants": "N1–Si127 formed"}, {"state": "the leaving gas", "is": "a molecule of HCl", "lengths_Å": {"Cl128–H125": 1.28}, "stiff_vibrations_per_cm": [2970], "bonded_neighbours_Å": {"H125": "Cl128 1.28", "Cl128": "H125 1.28"}, "bader_charges_e": {"H125": 0.29, "Cl128": -0.29}, "homo_lumo_gap_eV": {"r²SCAN+rVV10": 7.77, "HSE06-D3(BJ)": 8.29}}]}, "structures": {"about": "Positions in Å of the reacting groups and the atoms that hold them, with the vacuum along +z. The slab is periodic in its plane, so two bonded atoms may be printed a cell apart. The minima and saddles are r²SCAN+rVV10's.", "the path's start": "N1 1.84 0.00 16.79; N5 1.84 3.18 16.61; Ga15 0.92 1.59 16.05; Ga18 3.67 3.19 16.01; Ga19 0.95 4.83 16.06; H125 1.82 3.16 17.64; Si127 1.84 -0.01 18.59; Cl128 0.75 1.88 19.32; Cl129 2.92 -1.89 19.32; H130 0.60 -0.72 18.97; H131 3.08 0.71 18.97", "the saddle": "N1 1.83 0.01 16.79; N5 1.85 3.18 16.60; Ga15 0.90 1.61 16.03; Ga18 3.67 3.19 16.02; Ga19 0.95 4.83 16.06; H125 1.74 3.16 17.63; Si127 1.80 0.07 18.56; Cl128 0.37 2.54 19.24; Cl129 2.79 -1.66 19.35; H130 0.45 -0.22 19.06; H131 2.72 1.09 19.06", "the surface after the step": "N1 1.84 0.01 16.75; N5 1.83 3.16 16.70; Ga15 0.93 1.69 16.01; Ga18 3.59 3.19 16.06; Ga19 1.00 4.76 16.14; Si127 1.84 0.24 18.45; Cl129 2.26 -1.53 19.49; H130 0.51 0.64 18.97; H131 2.87 1.17 18.93"}, "run_times": ["relaxations with the learned potential PET-MAD and D3(BJ) (126 atoms): 21 s on 8 vCPUs (Intel Xeon).", "search for the step's paths with the learned potential PET-MAD and D3(BJ), 2 runs (131 atoms): 2,699 to 4,070 s each on 16 vCPUs (AMD EPYC, Intel Xeon).", "r²SCAN+rVV10 relaxation in our DFT code, with the learned potential PET-MAD choosing the steps, 10 runs (126 to 131 atoms): 48 to 238 s each on 16 vCPUs (AMD EPYC, Intel Xeon).", "r²SCAN+rVV10 single point in our DFT code, with a search for lower electronic states, 14 runs (126 to 131 atoms): 96 to 283 s each on 16 vCPUs (AMD EPYC, AMD EPYC 9755, Intel Xeon, Intel Xeon 6975P-C).", "r²SCAN+rVV10 relaxation of a molecule in our DFT code, with the learned potential PET-MAD choosing the steps, 2 runs (2 to 5 atoms): 17 to 35 s each on 8 vCPUs (AMD EPYC, Intel Xeon).", "r²SCAN+rVV10 single point of a molecule in our DFT code, with a search for lower electronic states, 2 runs (2 to 5 atoms): 21 to 22 s each on 8 vCPUs (AMD EPYC, Intel Xeon).", "r²SCAN+rVV10 search for saddles and their ends in our DFT code, with the learned potential PET-MAD choosing the steps (131 atoms): 4,129 s on 16 vCPUs (Intel Xeon).", "search for the lowest product with the learned potential PET-MAD and D3(BJ), 2 runs (131 atoms): 230 to 305 s each on 16 vCPUs (AMD EPYC).", "rev-vdW-DF2 single point in our DFT code, with a search for lower electronic states, 2 runs (126 to 129 atoms): 78 to 146 s each on 16 vCPUs (AMD EPYC).", "RPBE single point in our DFT code, with a search for lower electronic states, 2 runs (126 to 129 atoms): 89 to 114 s each on 16 vCPUs (AMD EPYC, AMD EPYC 9755).", "HSE06-D3(BJ) single point in our DFT code, with a search for lower electronic states (129 atoms): 29 s on one H100.", "ωB97M-V single point in our DFT code, with a search for lower electronic states (129 atoms): 57 s on one H100.", "rev-vdW-DF2 single point of a molecule in our DFT code, with a search for lower electronic states, 2 runs (2 to 5 atoms): 11 to 16 s each on 8 vCPUs (AMD EPYC, Intel Xeon).", "RPBE single point of a molecule in our DFT code, with a search for lower electronic states, 2 runs (2 to 5 atoms): 7 to 10 s each on 8 vCPUs (AMD EPYC, Intel Xeon).", "HSE06-D3(BJ) single point of a molecule in our DFT code, with a search for lower electronic states, 2 runs (2 to 5 atoms): 12 to 16 s each on 8 vCPUs (AMD EPYC).", "ωB97M-V single point of a molecule in our DFT code, with a search for lower electronic states, 2 runs (2 to 5 atoms): 29 to 42 s each on 8 vCPUs (AMD EPYC).", "HSE06-D3(BJ) single point in our DFT code, with a search for lower electronic states (126 atoms): 1,635 s on 16 vCPUs (AMD EPYC 9755).", "ωB97M-V single point in our DFT code, with a search for lower electronic states (126 atoms): 2,800 s on 16 vCPUs (Intel Xeon).", "rev-vdW-DF2 single points on 3 structures in our DFT code, with a search for lower electronic states (131 atoms): 396 s on 16 vCPUs (AMD EPYC 9755).", "RPBE single points on 3 structures in our DFT code, with a search for lower electronic states (131 atoms): 750 s on 16 vCPUs (Intel Xeon).", "HSE06-D3(BJ) single points on 3 structures in our DFT code, with a search for lower electronic states (131 atoms): 71 s on one H100.", "ωB97M-V single points on 3 structures in our DFT code, with a search for lower electronic states (131 atoms): 171 s on one H100.", "r²SCAN+rVV10 force constants by finite differences in our DFT code, 4 runs (126 to 131 atoms): 931 to 2,526 s each on 16 vCPUs (AMD EPYC 9755, Intel Xeon).", "r²SCAN+rVV10 force constants by finite differences in our DFT code, 2 runs (2 to 5 atoms): 34 to 58 s each on 8 vCPUs (AMD EPYC, Intel Xeon)."]}